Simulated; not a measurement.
{"material": "amorphous Zr₅₁Mo₄₉", "nominal_atomic_percent": {"Mo": 49.0, "Zr": 51.0}, "how_its_cells_were_made": "The learned potential PET-MAD-S 1.6 cooled 6 melts of about 100 atoms (starting temperature 1800 to 2100 K) at 14 to 17 K/ps, with its pressure corrected to DFT's, to 45% of their starting temperature, and then to 300 K in a few ps. VASP, in r²SCAN at one k-point, without spin, then relaxed each glass's atoms and volume at 0 K. So fast a quench leaves more disorder than a real glass has, and the composition may really crystallise or unmix.", "cell": "Number 3 of 6. One cell's values scatter about the glass's.", "atoms_in_the_cell": {"Mo": 49, "Zr": 51}, "structure": {"method": "A learned potential's quench, relaxed in r²SCAN by VASP.", "cubic_cell_side_angstrom": 12.522, "positions_angstrom": {"Mo": [[4.66, 6.91, 7.05], [5.23, 5.54, 0.98], [11.77, 4.06, 3.4], [10.69, 12.05, 11.62], [12.47, 9.11, 0.07], [8.12, 12.39, 2.67], [2.25, 11.85, 6.21], [0.56, 10.49, 4.49], [4.41, 10.07, 2.12], [1.48, 11.91, 8.56], [9.38, 2.27, 10.91], [9.23, 4.14, 2.96], [8.86, 6.65, 7.42], [10.26, 7.77, 0.41], [6.01, 6.38, 11.28], [4.3, 4.26, 10.63], [10.92, 11.84, 3.66], [6.11, 2.23, 6.97], [3.1, 7.65, 2.32], [10.58, 6.37, 2.89], [0.94, 9.58, 6.97], [6.73, 6.12, 6.12], [1.1, 4.35, 11.92], [9.12, 1.72, 7.54], [3.32, 2.21, 3.05], [12.34, 1.86, 11.89], [5.31, 2.78, 1.49], [3.42, 1.72, 5.59], [5.92, 10.79, 4.06], [3.46, 11.58, 10.39], [7.34, 1.83, 9.26], [5.38, 11.04, 12.18], [11.66, 10.45, 8.61], [4.66, 8.93, 10.65], [0.3, 4.12, 7.97], [9.9, 10.81, 1.01], [3.38, 6.33, 5.02], [7.82, 2.16, 1.6], [4.91, 11.82, 6.09], [5.61, 0.05, 1.73], [11.69, 4.2, 10.28], [3.25, 3.4, 0.2], [1.33, 1.75, 7.15], [1.57, 9.55, 2.41], [1.59, 5.52, 9.66], [5.3, 8.26, 0.57], [12.11, 6.7, 11.32], [6.82, 4.71, 2.97], [3.87, 6.7, 9.42]], "Zr": [[7.44, 9.77, 1.81], [9.05, 6.35, 10.61], [5.28, 1.5, 11.21], [0.78, 7.23, 4.29], [7.97, 6.55, 1.18], [8.59, 7.16, 4.36], [10.43, 1.45, 1.35], [9.05, 9.43, 7.97], [6.43, 4.66, 8.78], [11.0, 5.53, 5.74], [11.34, 2.64, 6.15], [0.56, 1.14, 4.22], [6.02, 1.35, 4.15], [3.16, 11.99, 3.54], [0.72, 11.67, 11.02], [9.43, 1.5, 4.31], [4.11, 0.85, 8.27], [7.71, 9.25, 11.45], [11.14, 9.03, 2.8], [6.27, 11.31, 9.33], [6.51, 9.16, 6.22], [7.57, 12.37, 6.47], [3.01, 0.44, 0.52], [1.69, 6.83, 7.18], [2.87, 6.66, 12.04], [5.69, 7.43, 3.5], [9.22, 12.06, 9.28], [11.38, 12.04, 6.52], [2.02, 2.24, 10.11], [2.71, 9.76, 12.46], [7.33, 3.86, 11.95], [10.62, 9.3, 10.65], [3.29, 9.18, 5.01], [7.92, 12.47, 12.13], [6.61, 7.85, 8.92], [0.37, 6.39, 1.44], [11.66, 1.41, 9.2], [8.12, 3.83, 5.71], [1.35, 8.74, 9.8], [10.53, 4.45, 0.36], [11.46, 6.97, 8.51], [1.51, 4.05, 5.22], [9.66, 4.12, 8.55], [0.84, 2.79, 1.7], [3.45, 4.1, 7.77], [3.8, 9.79, 8.04], [11.04, 8.71, 5.86], [4.91, 4.1, 4.96], [2.97, 4.99, 2.6], [0.14, 11.74, 1.52], [8.85, 10.4, 4.55]]}}, "density": {"method": "The volume that VASP's r²SCAN gave after the learned potential's quench.", "known_error": "Against 31 measured amorphous metals it was 3% high on average, and its root-mean-square error in a change was 9%.", "g_per_cm3": 7.91}, "resistivity": {"method": "Calculated by the Kubo–Greenwood formula, in r²SCAN without spin, by our plane-wave PAW DFT code, at 500 eV on a shifted 3×3×3 mesh. The formula's delta function is broadened to a half-width of 0.1 eV at 1/e of its height. The conductivity is averaged over the axes. The structure is VASP's relaxed one, with no thermal motion, so the temperature enters only by the Fermi function. Spin–orbit coupling, localisation beyond the cell, and a real sample's impurities, voids and surfaces are left out.", "known_error": "It narrowly missed our bar on 93 measured amorphous metals with under 40% of Mn, Fe and Co. It was about 10% low on average, and the root-mean-square error of the logarithm was 26% (32% among films), against 53% for one constant. By a split made afterwards, the 71 that are based on transition metals give 21% against 28%, with 83% of clearly different pairs in the right order, where our bar is 85%. All ten that measure over 300 µΩ cm came out at 0.4 to 0.7 of that. Only one of the 93 held nitrogen, and none was a boride or phosphide of an early transition metal.", "cautions": ["Some of these results are doubtful; see the notes after them."], "at_300_k_microohm_cm": 141.0, "at_other_broadenings_microohm_cm": {"0.05 eV": 146.0, "0.2 eV": 136.0, "0.4 eV": 128.0}, "notes_on_the_results": {"cautions": ["In this cell, the program found no broadening at which the conductivity is level at 300 K.", "Among the checked alloys that were calculated at 100 to 200 µΩ cm, one constant did as well as this method (22%), so a small difference from another such alloy may not be real."]}}, "density_of_states": {"method": "Our sums over the same levels, in r²SCAN without spin, by our plane-wave PAW DFT code, each broadened by exp(−x²/s²) with s = 0.15 eV, and counting both spins.", "known_error": "It wasn't checked against measurements. A measured Sommerfeld coefficient is larger than the bare one, by the electrons' coupling to vibrations and spins.", "at_the_fermi_level_per_ev_and_atom": 0.9}, "run_times": ["r²SCAN ground state and Kubo–Greenwood sums in our DFT code (100 atoms): 392 s on 16 vCPUs (AMD EPYC)."]}